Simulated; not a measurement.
{"formula": "TmPt2", "space_group": "Fd-3m", "property": "relaxed structure and ground state", "method": {"name": "LAK", "program": "VASP 6.6.1", "in_general": "The crystal is relaxed with density functional theory in VASP, a plane-wave PAW code, using LAK, a meta-GGA functional, with spin. DFT starts from a learned potential's guess (PET-MAD or PET-OMat) where that lies near the starting structure, and from the starting structure too where the guess goes far. A few collinear magnetic orders are tried wherever a moment survives, and the relaxation keeps the starting symmetry unless such an order lowers it. All this is at 0 K, for perfectly ordered crystals, without zero-point energy, spin–orbit coupling, a Hubbard U or long-range dispersion forces. VASP gives the energies, forces and stresses, and our own optimiser moves the atoms and the cell, with the stress corrected for the finite cutoff.", "caveats": ["Holding 4f in the core can leave false steps in formation energy against La and Lu, which keep it in the valence. We haven't measured them in LAK. A frozen 4f shell overstates the lanthanides' contraction. In our r²SCAN tests against measured cells, insulators' volumes were typically 2% too large with Pr or Nd and 1 to 2% too small with Dy to Tm, against 0.5% too large with Y, La or Lu.", "Our PAW files hold the 4f electrons of Tm in the core, as those of a trivalent ion, so its 4f moments and levels are left out unless a method treats that shell by name."]}, "notes": ["Tm is calculated as trivalent, with its 4f electrons held in the core, so their moment and levels are left out.", "Holding 4f in the core can leave false steps in formation energy against La and Lu, which keep it in the valence. We haven't measured them in LAK. A frozen 4f shell overstates the lanthanides' contraction. In our r²SCAN tests against measured cells, insulators' volumes were typically 2% too large with Pr or Nd and 1 to 2% too small with Dy to Tm, against 0.5% too large with Y, La or Lu."], "structure": {"origin_choice": 2, "cell": {"a": 7.67}, "sites": [["Tm", "8a", 0.125, 0.125, 0.125], ["Pt", "16d", 0.5, 0.5, 0.5]], "relaxed_in": "LAK", "starting_structure": "a measured one from the Crystallography Open Database", "before_relaxation": {"space_group": "Fd-3m", "origin_choice": 2, "cell": {"a": 7.556}, "sites": [["Tm", "8a", 0.125, 0.125, 0.125], ["Pt", "16d", 0.5, 0.5, 0.5]]}}, "values": {"volume_Å3_per_atom": 18.8, "density_g_per_cm3": 16.46, "formation_energy_eV_per_atom": -1.111, "band_gap_eV": 0.0, "magnetic_order_without_4f_moments": "none"}, "measured": ["Measured at an unlisted temperature: a = 7.556 Å (Moriarty et al., Acta Crystallographica 21, 840, 1966; COD 2310232). The relaxed volume is 4.6% larger."], "notes_on_the_results": {"notes": ["Relaxed TmPt₂: space group Fd-3m, 6 atoms in the primitive cell, 18.80 Å³ per atom, 16.46 g/cm³", "Neighbours: Tm has 12 Pt at 3.18 Å and 4 Tm at 3.32 Å. Pt has 6 Pt at 2.71 Å and 6 Tm at 3.18 Å [icosahedron].", "Formation energy: −1.111 eV per atom, from hcp Tm (space group P6_3/mmc, with weak ferromagnetic 5d moments in LAK) and fcc Pt (space group Fm-3m, ferromagnetic in LAK, unlike the real metal).", "Magnetism: no moments. No lower state came from starting with parallel spins. Tm's 4f moment is left out, since its 4f electrons are held in the core.", "Band gap (LAK): none, so it is a metal. The density of states at the Fermi level, averaged over about 0.1 eV, is 0.60 per eV per atom."]}, "run_times": {"this_calculation": ["VASP, LAK single point, 4 runs (6 atoms): from 89 s (6×6×6 k-mesh, light settings) to 3.2 min (6×6×6 k-mesh, spin-polarised, light settings) on 4 vCPUs (AMD EPYC), summing to 8.4 min.", "The learned potential PET-OMat, finite-difference Hessian to precondition DFT's relaxation (6 atoms): 11 s on 4 vCPUs (AMD EPYC).", "VASP, LAK relaxation (6 atoms, 6×6×6 k-mesh, 3 steps): 4.1 min on 4 vCPUs (AMD EPYC).", "VASP, LAK single point with band energies (6 atoms, 432 k-points, bands at 45 k-points): 4.7 min on 4 vCPUs (AMD EPYC).", "Together these used 69 vCPU-minutes."]}}